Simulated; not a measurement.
{"material": "LaGaO₃/KNbO₃ on SrTiO₃(001)", "family": "junctions of perovskite oxides", "design": {"substrate": "SrTiO3", "face": "001", "first": "LaGaO3", "second": "KNbO3"}, "junction": "LaGaO₃/KNbO₃ on SrTiO₃(001)", "structure": "perovskite", "substrate": "SrTiO₃", "face": "(001)", "method": {"program": "dft", "version": "0.2.0 for most permittivities and relaxations of superlattices", "settings": "PAW at 520 eV. Each layer is relaxed in r²SCAN as a strained bulk crystal. Its band edges are those of a dielectric-dependent hybrid, which is PBE0 with its share of exact exchange set once to the inverse of the layer's electronic permittivity in r²SCAN. r²SCAN adds the shifts from a finer k-mesh and from spin–orbit coupling. The potentials at the atoms of an r²SCAN superlattice line up the two layers, whose middles are held while the interfaces relax, and the barriers are the mean of its two interfaces'."}, "check_against_measurements": {"summary": "The barrier for holes was compared with five measured junctions (Schafranek et al., 2011; Treske et al., 2015; Baniecki et al., 2017; Kim et al., 2019; Hoffmann et al., 2026), which are too few for a verdict. Two of the five are photoemission values that their authors think 0.3 and 0.4 eV too small, and two more junctions were left out since laboratories disagree. Its mean error was 0.58 eV in a value, more than the measured values' mean size of 0.34 eV, and 0.43 eV in a change between two junctions, which beats predicting no change (0.73 eV) only through one of the five. Two barriers calculated as 1.1 eV were measured as 0.16 and 0.30 eV, and one calculated as −0.54 eV as 0.15 eV. HSE06, which hadn't been chosen beforehand, did better on the same five, with 0.37 eV in a value and 0.16 eV in a change. The barrier for electrons did worse than predicting no change, with a mean error of 1.2 eV on six junctions, whose values were derived from valence offsets and gaps, or from tunnelling fits that their authors call underestimates (Kim et al., 2017 and 2019; Cho et al., 2021). Alloys and the gaps are unchecked.", "properties": {"barrier for holes": {"bar": "missed, with too few cases, an error in a change of 0.43 eV, against a bar of 0.35 and 0.73 for predicting no change, and an error in a value of 0.58 eV, against a bar of 0.17", "least_change_taken_as_resolved": "0.75 eV"}}, "failed": {"barrier for electrons": "an error in a change of 0.83 eV, against a bar of 0.13 and 0.27 for predicting no change"}}, "warnings": "An alloy is one small ordered cell, the interfaces are undoped, and the atoms don't vibrate. Whether a layer could be grown, or would relax its strain, separate or take another structure, is untested. Each bulk layer keeps a centre of inversion, so a ferroelectric is calculated unpolarised. The superlattice's free planes can polarise. In five junctions with a titanate, barring their moves in the plane changed the r²SCAN line-up by up to 0.05 eV. Relaxed in the DFT code's r²SCAN, eleven alloys' lattice constants lay from 0.1% below to 0.8% above the interpolated ones, so an alloy's strains can be out by that much. Two B cations in equal amounts are in rock-salt order, whose gap may be far from a random alloy's. The layers share an AO plane at one interface and a BO₂ plane at the other, and the barriers are the mean of the two. Those planes leave no charge even where the cations' valences differ, so any electron gas is left out.", "definitions": "The barrier for electrons is the second layer's conduction edge less the first's, and that for holes is the first's valence edge less the second's. Of the four methods, the last is the result, and the only one that the check against measurements speaks of. The substrate only sets the lattice in the plane. Strain is positive under tension, against a lattice that in an alloy is interpolated linearly between calculated ones.", "barriers_from_the_first_layer_into_the_second_eV": {"r²SCAN": {"electrons": -2.567, "holes": 0.211}, "HSE06": {"electrons": -2.655, "holes": 0.16}, "dielectric-dependent hybrid": {"electrons": -2.691, "holes": -0.057}, "that hybrid with spin–orbit coupling": {"electrons": -2.733, "holes": -0.061}}, "calculated_alignment": "between straddling and staggered, as one barrier is under 0.1 eV", "layers": [{"material": "LaGaO₃", "is_an_ordered_model_of_an_alloy": false, "strains_along_the_cell_vectors_in_the_plane_percent": [0.27, 0.27], "principal_strains_in_the_plane_percent": [0.27, 0.27], "strain_along_the_growth_percent": -0.28, "mean_bonds_A": {"Ga–O": 1.982}, "mean_B_O_B_angles_degrees": {"in the plane": 160.0, "across the plane": 157.4}, "electronic_permittivity_r2scan": 4.63, "share_of_exact_exchange": 0.216, "orbitals_of_the_edges_r2scan": {"valence": {"O 2p": 0.932, "La 5p": 0.015, "La 5d": 0.04, "La 4f": 0.008}, "conduction": {"O 2s": 0.251, "O 2p": 0.09, "Ga 4s": 0.512, "La 5s": 0.013, "La 6s": 0.073, "La 5d": 0.052, "La 4f": 0.009}}, "gap_eV": {"r²SCAN": 4.358, "HSE06": 5.389, "dielectric-dependent hybrid": 5.776, "that hybrid with spin–orbit coupling": 5.777}, "structure_before_relaxing_A": {"symbols": ["O", "O", "O", "O", "O", "O", "O", "O", "O", "O", "O", "O", "Ga", "Ga", "Ga", "Ga", "La", "La", "La", "La"], "cell": [[5.524, 0.0, 0.0], [0.0, 5.524, 0.0], [0.0, 0.0, 7.777301]], "positions": [[1.2429, 1.5191, -0.194455], [4.0049, 1.2429, 0.194455], [1.5191, 4.2811, -0.194455], [4.2811, 4.0049, 0.194455], [0.276168, 0.0, 1.944325], [2.485832, 2.762, 1.944325], [1.2429, 1.5191, 4.083106], [4.0049, 1.2429, 3.694196], [1.5191, 4.2811, 4.083106], [4.2811, 4.0049, 3.694196], [-0.276168, 0.0, 5.832976], [3.038168, 2.762, 5.832976], [0.0, 0.0, 0.0], [2.762, 2.762, 0.0], [0.0, 0.0, 3.888651], [2.762, 2.762, 3.888651], [2.762, 0.0, 1.944325], [0.0, 2.762, 1.944325], [2.762, 0.0, 5.832976], [0.0, 2.762, 5.832976]]}, "structure_after_relaxing_A": {"symbols": ["O", "O", "O", "O", "O", "O", "O", "O", "O", "O", "O", "O", "Ga", "Ga", "Ga", "Ga", "La", "La", "La", "La"], "cell": [[5.524, 0.0, 0.0], [0.0, 5.524, 0.0], [0.0, 0.0, 7.768151]], "positions": [[1.249102, 1.516124, 7.479342], [4.011102, 1.245876, 0.288809], [1.512898, 4.278124, 7.479342], [4.274898, 4.007876, 0.288809], [0.384251, 0.051706, 1.942038], [2.377749, 2.813706, 1.942038], [1.249102, 1.516124, 4.172884], [4.011102, 1.245876, 3.595267], [1.512898, 4.278124, 4.172884], [4.274898, 4.007876, 3.595267], [5.139749, -0.051706, 5.826113], [3.146251, 2.710294, 5.826113], [0.0, -0.0, 0.0], [2.762, 2.762, 0.0], [0.0, -0.0, 3.884075], [2.762, 2.762, 3.884075], [2.792411, -0.119571, 1.942038], [-0.030411, 2.642429, 1.942038], [2.731589, 0.119571, 5.826113], [0.030411, 2.881571, 5.826113]]}}, {"material": "KNbO₃", "is_an_ordered_model_of_an_alloy": false, "strains_along_the_cell_vectors_in_the_plane_percent": [-2.26, -2.26], "principal_strains_in_the_plane_percent": [-2.26, -2.26], "strain_along_the_growth_percent": 0.91, "mean_bonds_A": {"Nb–O": 1.974}, "mean_B_O_B_angles_degrees": {"in the plane": 179.7, "across the plane": 179.9}, "electronic_permittivity_r2scan": 5.63, "share_of_exact_exchange": 0.178, "orbitals_of_the_edges_r2scan": {"valence": {"O 2p": 0.999}, "conduction": {"Nb 4d": 1.0}}, "gap_eV": {"r²SCAN": 2.002, "HSE06": 2.894, "dielectric-dependent hybrid": 3.028, "that hybrid with spin–orbit coupling": 2.983}, "structure_before_relaxing_A": {"symbols": ["O", "O", "O", "O", "O", "O", "O", "O", "O", "O", "O", "O", "Nb", "Nb", "Nb", "Nb", "K", "K", "K", "K"], "cell": [[5.524, 0.0, 0.0], [0.0, 5.524, 0.0], [0.0, 0.0, 8.102603]], "positions": [[1.2429, 1.5191, -0.202594], [4.0049, 1.2429, 0.202594], [1.5191, 4.2811, -0.202594], [4.2811, 4.0049, 0.202594], [0.276161, 0.0, 2.025651], [2.485839, 2.762, 2.025651], [1.2429, 1.5191, 4.253895], [4.0049, 1.2429, 3.848708], [1.5191, 4.2811, 4.253895], [4.2811, 4.0049, 3.848708], [-0.276161, 0.0, 6.076952], [3.038161, 2.762, 6.076952], [0.0, 0.0, 0.0], [2.762, 2.762, 0.0], [0.0, 0.0, 4.051302], [2.762, 2.762, 4.051302], [2.762, 0.0, 2.025651], [0.0, 2.762, 2.025651], [2.762, 0.0, 6.076952], [0.0, 2.762, 6.076952]]}, "structure_after_relaxing_A": {"symbols": ["O", "O", "O", "O", "O", "O", "O", "O", "O", "O", "O", "O", "Nb", "Nb", "Nb", "Nb", "K", "K", "K", "K"], "cell": [[5.524, 0.0, 0.0], [0.0, 5.524, 0.0], [0.0, 0.0, 8.064634]], "positions": [[1.378053, 1.383935, 8.0637], [4.140053, 1.378065, 0.000934], [1.383947, 4.145935, 8.0637], [4.145947, 4.140065, 0.000934], [0.001094, 0.00026, 2.016159], [2.760906, 2.76226, 2.016159], [1.378053, 1.383935, 4.033251], [4.140053, 1.378065, 4.031383], [1.383947, 4.145935, 4.033251], [4.145947, 4.140065, 4.031383], [5.522906, -0.00026, 6.048476], [2.763094, 2.76174, 6.048476], [0.0, -0.0, 0.0], [2.762, 2.762, 0.0], [0.0, -0.0, 4.032317], [2.762, 2.762, 4.032317], [2.762119, 2.6e-05, 2.016159], [-0.000119, 2.762026, 2.016159], [2.761881, -2.6e-05, 6.048476], [0.000119, 2.761974, 6.048476]]}}], "superlattice": {"thicknesses_A": {"KNbO₃": 22.2, "LaGaO₃": 25.2}, "atoms_held": [1, 3, 6, 8, 11, 14, 17, 20, 23, 26, 29, 31, 34, 36, 39, 42, 45, 48, 51, 53, 56, 59, 63, 66, 70, 73, 76, 79, 82, 85, 89, 92, 95, 98, 102, 105, 108, 111, 115, 118], "structure_before_relaxing_A": {"symbols": ["O", "O", "O", "O", "O", "O", "O", "O", "O", "O", "O", "O", "O", "O", "O", "O", "O", "O", "O", "O", "O", "O", "O", "O", "O", "O", "O", "O", "O", "O", "O", "O", "O", "Nb", "Nb", "Nb", "Nb", "Nb", "Nb", "Nb", "Nb", "Nb", "Nb", "Nb", "K", "K", "K", "K", "K", "K", "K", "K", "K", "K", "K", "O", "O", "O", "O", "O", "O", "O", "O", "O", "O", "O", "O", "O", "O", "O", "O", "O", "O", "O", "O", "O", "O", "O", "O", "O", "O", "O", "O", "O", "O", "O", "O", "O", "O", "O", "O", "O", "O", "O", "Ga", "Ga", "Ga", "Ga", "Ga", "Ga", "Ga", "Ga", "Ga", "Ga", "Ga", "Ga", "Ga", "La", "La", "La", "La", "La", "La", "La", "La", "La", "La", "La", "La", "La"], "cell": [[5.524, 0.0, 0.0], [0.0, 5.524, 0.0], [0.0, 0.0, 47.424234]], "positions": [[1.378053, 1.383935, 47.4233], [1.378053, 1.383935, 8.0637], [1.378053, 1.383935, 16.128334], [4.140053, 1.378065, 8.065568], [4.140053, 1.378065, 16.130202], [1.383947, 4.145935, 47.4233], [1.383947, 4.145935, 8.0637], [1.383947, 4.145935, 16.128334], [4.145947, 4.140065, 8.065568], [4.145947, 4.140065, 16.130202], [0.001094, 0.00026, 2.016159], [0.001094, 0.00026, 10.080793], [0.001094, 0.00026, 18.145427], [2.760906, 2.76226, 2.016159], [2.760906, 2.76226, 10.080793], [2.760906, 2.76226, 18.145427], [1.378053, 1.383935, 4.033251], [1.378053, 1.383935, 12.097885], [1.378053, 1.383935, 20.162519], [4.140053, 1.378065, 4.031383], [4.140053, 1.378065, 12.096017], [4.140053, 1.378065, 20.160651], [1.383947, 4.145935, 4.033251], [1.383947, 4.145935, 12.097885], [1.383947, 4.145935, 20.162519], [4.145947, 4.140065, 4.031383], [4.145947, 4.140065, 12.096017], [4.145947, 4.140065, 20.160651], [5.522906, 5.52374, 6.048476], [5.522906, 5.52374, 14.11311], [2.763094, 2.76174, 6.048476], [2.763094, 2.76174, 14.11311], [2.763094, 2.76174, 22.177744], [0.0, 0.0, -0.0], [0.0, 0.0, 8.064634], [0.0, 0.0, 16.129268], [2.762, 2.762, 8.064634], [2.762, 2.762, 16.129268], [0.0, 0.0, 4.032317], [0.0, 0.0, 12.096951], [0.0, 0.0, 20.161585], [2.762, 2.762, 4.032317], [2.762, 2.762, 12.096951], [2.762, 2.762, 20.161585], [2.762119, 2.6e-05, 2.016159], [2.762119, 2.6e-05, 10.080793], [2.762119, 2.6e-05, 18.145427], [5.523881, 2.762026, 2.016159], [5.523881, 2.762026, 10.080793], [5.523881, 2.762026, 18.145427], [2.761881, 5.523974, 6.048476], [2.761881, 5.523974, 14.11311], [0.000119, 2.761974, 6.048476], [0.000119, 2.761974, 14.11311], [0.000119, 2.761974, 22.177744], [1.249102, 1.516124, 23.830972], [1.249102, 1.516124, 31.599123], [1.249102, 1.516124, 39.367274], [4.011102, 1.245876, 24.40859], [4.011102, 1.245876, 32.176741], [4.011102, 1.245876, 39.944892], [4.011102, 1.245876, 0.288809], [1.512898, 4.278124, 23.830972], [1.512898, 4.278124, 31.599123], [1.512898, 4.278124, 39.367274], [4.274898, 4.007876, 24.40859], [4.274898, 4.007876, 32.176741], [4.274898, 4.007876, 39.944892], [4.274898, 4.007876, 0.288809], [0.384251, 0.051706, 26.061819], [0.384251, 0.051706, 33.82997], [0.384251, 0.051706, 41.598121], [2.377749, 2.813706, 26.061819], [2.377749, 2.813706, 33.82997], [2.377749, 2.813706, 41.598121], [1.249102, 1.516124, 28.292665], [1.249102, 1.516124, 36.060816], [1.249102, 1.516124, 43.828967], [4.011102, 1.245876, 27.715048], [4.011102, 1.245876, 35.483199], [4.011102, 1.245876, 43.25135], [1.512898, 4.278124, 28.292665], [1.512898, 4.278124, 36.060816], [1.512898, 4.278124, 43.828967], [4.274898, 4.007876, 27.715048], [4.274898, 4.007876, 35.483199], [4.274898, 4.007876, 43.25135], [5.139749, 5.472294, 22.177743], [5.139749, 5.472294, 29.945894], [5.139749, 5.472294, 37.714045], [5.139749, 5.472294, 45.482196], [3.146251, 2.710294, 29.945894], [3.146251, 2.710294, 37.714045], [3.146251, 2.710294, 45.482196], [0.0, -0.0, 24.119781], [0.0, -0.0, 31.887932], [0.0, -0.0, 39.656083], [2.762, 2.762, 24.119781], [2.762, 2.762, 31.887932], [2.762, 2.762, 39.656083], [2.762, 2.762, 0.0], [0.0, -0.0, 28.003856], [0.0, -0.0, 35.772007], [0.0, -0.0, 43.540158], [2.762, 2.762, 28.003856], [2.762, 2.762, 35.772007], [2.762, 2.762, 43.540158], [2.792411, 5.404429, 26.061819], [2.792411, 5.404429, 33.82997], [2.792411, 5.404429, 41.598121], [5.493589, 2.642429, 26.061819], [5.493589, 2.642429, 33.82997], [5.493589, 2.642429, 41.598121], [2.731589, 0.119571, 22.177743], [2.731589, 0.119571, 29.945894], [2.731589, 0.119571, 37.714045], [2.731589, 0.119571, 45.482196], [0.030411, 2.881571, 29.945894], [0.030411, 2.881571, 37.714045], [0.030411, 2.881571, 45.482196]]}, "structure_after_relaxing_A": {"symbols": ["O", "O", "O", "O", "O", "O", "O", "O", "O", "O", "O", "O", "O", "O", "O", "O", "O", "O", "O", "O", "O", "O", "O", "O", "O", "O", "O", "O", "O", "O", "O", "O", "O", "Nb", "Nb", "Nb", "Nb", "Nb", "Nb", "Nb", "Nb", "Nb", "Nb", "Nb", "K", "K", "K", "K", "K", "K", "K", "K", "K", "K", "K", "O", "O", "O", "O", "O", "O", "O", "O", "O", "O", "O", "O", "O", "O", "O", "O", "O", "O", "O", "O", "O", "O", "O", "O", "O", "O", "O", "O", "O", "O", "O", "O", "O", "O", "O", "O", "O", "O", "O", "Ga", "Ga", "Ga", "Ga", "Ga", "Ga", "Ga", "Ga", "Ga", "Ga", "Ga", "Ga", "Ga", "La", "La", "La", "La", "La", "La", "La", "La", "La", "La", "La", "La", "La"], "cell": [[5.524, 0.0, 0.0], [0.0, 5.524, 0.0], [0.0, 0.0, 47.424234]], "positions": [[1.404817, 1.377836, 47.159396], [1.378053, 1.383935, 8.0637], [1.386772, 1.365115, 16.112885], [4.140053, 1.378065, 8.065568], [4.147381, 1.379356, 16.14436], [1.366068, 4.148685, 47.150498], [1.383947, 4.145935, 8.0637], [1.368892, 4.127295, 16.115038], [4.145947, 4.140065, 8.065568], [4.135161, 4.142808, 16.132433], [0.090041, 0.008606, 2.005303], [0.001094, 0.00026, 10.080793], [0.034693, -0.013991, 18.146869], [2.687633, 2.776401, 2.038179], [2.760906, 2.76226, 10.080793], [2.720625, 2.764216, 18.140673], [1.372501, 1.384897, 4.058986], [1.378053, 1.383935, 12.097885], [1.243461, 1.51225, 20.213913], [4.147682, 1.382733, 3.999573], [4.140053, 1.378065, 12.096017], [3.950651, 1.174528, 20.150416], [1.373043, 4.158062, 4.061882], [1.383947, 4.145935, 12.097885], [1.600644, 4.350995, 20.319371], [4.147924, 4.159867, 4.001642], [4.145947, 4.140065, 12.096017], [4.31354, 3.966698, 20.089872], [5.507849, 5.529855, 6.050892], [5.522906, 5.52374, 14.11311], [2.772942, 2.766212, 6.069894], [2.763094, 2.76174, 14.11311], [2.892717, 2.740291, 22.104264], [-0.037728, 0.025661, 0.11363], [0.0, 0.0, 8.064634], [0.001986, -0.007391, 16.118446], [2.762, 2.762, 8.064634], [2.759036, 2.75634, 16.126422], [0.005382, 0.011138, 4.111793], [0.0, 0.0, 12.096951], [-0.01817, -0.020857, 20.164295], [2.756868, 2.77365, 3.948832], [2.762, 2.762, 12.096951], [2.763208, 2.746577, 20.174763], [2.768151, 0.017383, 2.003119], [2.762119, 2.6e-05, 10.080793], [2.759299, -0.015912, 18.111135], [5.51132, 2.781349, 2.005575], [5.523881, 2.762026, 10.080793], [5.519659, 2.736071, 18.10513], [2.762366, 5.528812, 6.052904], [2.761881, 5.523974, 14.11311], [-0.001631, 2.76739, 6.05302], [0.000119, 2.761974, 14.11311], [0.015876, 2.745677, 22.285816], [1.506476, 1.2645, 23.98588], [1.249102, 1.516124, 31.599123], [1.251653, 1.512286, 39.369332], [4.155644, 1.357103, 24.342823], [4.011102, 1.245876, 32.176741], [4.013289, 1.244352, 39.937743], [4.183718, 1.437484, 0.019627], [1.442308, 4.164636, 23.992483], [1.512898, 4.278124, 31.599123], [1.511405, 4.273174, 39.367021], [4.105158, 4.18485, 24.321781], [4.274898, 4.007876, 32.176741], [4.273715, 4.005939, 39.936913], [4.115318, 4.191517, 0.008669], [0.324904, 0.037073, 26.089659], [0.384251, 0.051706, 33.82997], [0.372362, 0.046601, 41.577068], [2.430132, 2.781176, 26.089647], [2.377749, 2.813706, 33.82997], [2.394082, 2.814759, 41.586747], [1.22362, 1.552619, 28.272899], [1.249102, 1.516124, 36.060816], [1.199878, 1.55464, 43.772075], [3.986112, 1.221604, 27.753684], [4.011102, 1.245876, 35.483199], [3.970406, 1.194194, 43.271033], [1.557267, 4.320674, 28.274173], [1.512898, 4.278124, 36.060816], [1.55822, 4.32202, 43.779364], [4.327542, 3.966178, 27.7299], [4.274898, 4.007876, 35.483199], [4.322409, 3.960796, 43.278783], [5.340567, 5.51044, 22.110799], [5.148594, 5.46791, 29.951004], [5.139749, 5.472294, 37.714045], [5.239016, 5.51289, 45.439515], [3.141366, 2.715612, 29.953321], [3.146251, 2.710294, 37.714045], [3.07083, 2.724288, 45.442916], [0.036742, -0.02351, 24.145823], [0.0, 0.0, 31.887932], [-0.002602, -0.004197, 39.642727], [2.755907, 2.739612, 24.150075], [2.762, 2.762, 31.887932], [2.765528, 2.75798, 39.646171], [2.761424, 2.788558, 0.043009], [-0.008618, 0.012044, 28.012335], [0.0, 0.0, 35.772007], [0.016237, -0.011954, 43.501539], [2.778857, 2.773462, 28.013252], [2.762, 2.762, 35.772007], [2.747455, 2.751132, 43.525184], [2.759423, 5.46234, 26.078182], [2.792411, 5.404429, 33.82997], [2.790396, 5.388816, 41.581513], [5.515728, 2.692969, 26.022893], [5.493589, 2.642429, 33.82997], [5.498606, 2.628096, 41.582072], [2.787394, -0.025799, 22.425995], [2.733079, 0.134098, 29.948602], [2.731589, 0.119571, 37.714045], [2.764237, 0.072506, 45.45564], [0.032716, 2.892977, 29.933701], [0.030411, 2.881571, 37.714045], [-0.015838, 2.823678, 45.457111]]}}, "run_times": ["r²SCAN relaxation of a strained layer in the DFT code, 4 runs (20 atoms): 18 to 95 s each on 16 vCPUs (AMD EPYC, Intel Xeon).", "r²SCAN bands and permittivity of a strained layer in the DFT code, 2 runs (20 atoms): 72 to 104 s each on 16 vCPUs (AMD EPYC, Intel Xeon).", "r²SCAN, HSE06, dielectric-dependent hybrid and spin–orbit levels of a strained layer in the DFT code, 2 runs (20 atoms): 104 to 107 s each on 16 vCPUs (AMD EPYC).", "r²SCAN relaxation of the superlattice (120 atoms): 365 s on 16 vCPUs (Intel Xeon)."]}